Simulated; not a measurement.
{"material": "amorphous SiO₂/largely crystalline HfO₂ with an oxide layer of 75% Nb and 25% B", "family": "dipole layers between amorphous silica and largely crystalline hafnia", "design": {"dopant": "Nb", "codopant": "B", "share": 25}, "added_cations_1e14_per_cm2": {"B": 1.81, "Nb": 5.44}, "method": "Learned potentials made this structure. NEP89 quenched the two films, and PET-MAD relaxed them, and then, with every mass set to 25 u, melted the middle of the stack at 5000 K, held it at 3200 K for 4.5 ps, cooled it to 1400 K in 9 ps and then to 100 K, and relaxed it. r²SCAN at 500 eV (PAW, Γ point, dipole correction) then relaxed it for up to 12 steps, towards 0.12 eV/Å. Atoms tagged 0 stayed where the potentials put them, and those tagged 2 moved as one body. The undoped stacks' and crystalline oxides' values were calculated beforehand in the DFT code, with the same PAW files. A threshold shift is the vacuum step of a blank, which is the same stack with a layer of HfO₂, less this stack's.", "check_against_measurements": "This method missed its check: for six elements, differences between mean shifts were 0.32 V off, where 0.25 was allowed and predicting no change gives 0.44. That supports a large change's direction, and not its size. The other quantities are unchecked. No measured shift was compared for B. No measured shift was compared for Nb.", "limits": "There is no silicon channel, gate metal or fixed charge, and the layer was put at the interface by hand. The potentials have no explicit long-range electrostatics. PET-MAD's energies favour large dipoles more than r²SCAN's do, so it probably exaggerates differences between layers. The slab's free faces can set its gap. The melt's height is fixed by an assumed volume for each oxide, which the added thickness mostly repeats.", "note": "This is one small glass. Its step scatters from glass to glass by 0.6 to 1.2 V, depending on the layer, so only the mean of many is a prediction. A state's shares are as the DFT code divides it among the atoms, and another division would give other shares.", "zero_of_the_shifts": "The blank only adds HfO₂ to HfO₂, which should shift nothing, yet its vacuum step lies 0.26 ± 0.05 V from that of the stack with no layer, for an unknown cause. So the zero of these shifts is unsure by about that much, and those from the blank were mostly more negative than the measured ones. This layer's mean shift is negative from the blank and positive from the stack with no layer, so the calculation doesn't show which way it moves a threshold.", "threshold_shift_of_all_cells_V": {"mean": -0.247, "standard_error": 0.063, "cells": 122, "mean_from_the_stack_with_no_layer": 0.011}, "r2SCAN": {"vacuum_step_hafnia_less_silica_eV": -0.76, "slab_gap_eV": 3.088, "highest_filled_state_shares": {"Si": 0.0, "O": 0.95, "Hf": 0.05, "Nb": 0.0, "B": 0.0}, "lowest_empty_state_shares": {"Si": 0.0, "O": 0.33, "Hf": 0.03, "Nb": 0.64, "B": 0.0}, "threshold_shift_V": 0.139, "largest_force_left_eV_per_angstrom": 0.762, "dopants": {"B": {"effective_coordination_number": 3.43, "oxygen_bond_angstrom": 1.405, "share_of_its_oxygens_on_Si": 0.29, "share_of_its_oxygens_on_Hf": 0.86}, "Nb": {"effective_coordination_number": 4.69, "oxygen_bond_angstrom": 1.915, "share_of_its_oxygens_on_Si": 0.12, "share_of_its_oxygens_on_Hf": 0.72}}, "Si_O_Si_bridges": 45, "oxygens_on_one_Si": 6, "O_O_bonds": 0}, "structure_from_the_learned_potentials": {"cell_angstrom": [10.5, 10.5, 30.0], "elements": "Si O O Si Si O O O O Si O O O Si O Si O Si O O O O Si O Si Si Si Si O O Si O O O Si Si Si Si O O O O Si O O O Si O O O O O O O O Si O O O O O O O O O Si O Si O Si O Si O O O Hf O O Hf O Hf Hf Hf O O Hf Hf O Hf O O O Hf O Hf O O O O O Hf Hf O O Hf O Hf O O O O O O Hf Hf O O Hf O O O O O Hf O Hf O O O Hf O Hf O O O Hf Hf O O Hf O O O O O O O Nb O O O O B O Nb O O O Nb O O O Nb Nb O B O Nb O O", "tags": "01111010111010101101110001110011001101001000010100111111110111100010000121221121212121122221121111212221221111211112212212112222221221121211212111111111111111111111111111", "positions_angstrom": [[6.169, 8.598, 8.677], [0.259, 10.458, 11.902], [9.931, 3.156, 9.981], [9.54, 9.972, 10.975], [8.377, 5.996, 11.916], [3.147, 6.063, 6.918], [1.529, 4.625, 10.864], [7.966, 6.501, 6.175], [5.426, 8.081, 10.104], [8.365, 8.675, 13.314], [0.636, 1.025, 14.222], [3.481, 0.656, 8.338], [7.811, 10.042, 16.373], [1.668, 5.991, 7.608], [8.389, 7.047, 13.172], [1.436, 3.488, 6.309], [1.838, 9.198, 13.565], [4.594, 2.289, 13.499], [7.749, 8.847, 8.869], [0.038, 3.033, 12.525], [5.027, 1.258, 10.339], [3.891, 8.041, 12.44], [9.06, 3.06, 6.655], [9.16, 4.525, 7.299], [2.323, 1.757, 8.526], [0.065, 4.005, 11.219], [5.904, 4.572, 12.057], [2.087, 6.128, 10.607], [2.502, 4.258, 5.296], [5.231, 5.897, 5.518], [8.742, 7.794, 9.577], [1.56, 7.168, 11.749], [0.892, 1.212, 9.047], [1.892, 6.64, 9.088], [4.711, 7.206, 11.292], [0.436, 2.634, 14.025], [6.396, 6.218, 6.662], [0.502, 10.093, 13.466], [6.425, 4.864, 7.599], [9.197, 1.808, 7.688], [7.939, 6.919, 10.668], [5.918, 7.503, 7.518], [6.14, 3.351, 7.022], [2.119, 2.193, 6.973], [5.834, 2.175, 8.092], [2.992, 2.783, 9.623], [3.899, 4.96, 5.946], [7.51, 4.616, 11.992], [10.445, 3.09, 5.714], [4.702, 3.563, 6.273], [2.182, 6.692, 14.272], [3.577, 2.288, 12.238], [3.695, 6.124, 10.662], [9.823, 5.384, 11.61], [5.633, 6.18, 12.195], [4.153, 2.575, 10.739], [5.173, 3.845, 10.812], [9.016, 0.676, 10.047], [7.493, 2.953, 6.14], [4.122, 5.093, 15.096], [8.303, 9.449, 11.878], [9.989, 8.67, 10.114], [10.06, 3.231, 15.269], [9.209, 6.753, 8.506], [0.376, 6.528, 6.688], [5.028, 0.92, 8.756], [9.751, 9.201, 14.013], [9.854, 1.72, 9.171], [5.696, 10.062, 8.256], [9.309, 6.097, 7.058], [1.32, 4.409, 7.669], [2.378, 7.758, 13.043], [7.412, 10.198, 22.886], [9.232, 3.613, 21.017], [2.158, 2.462, 24.652], [5.662, 3.834, 23.176], [9.025, 9.062, 21.111], [9.112, 4.412, 17.403], [3.914, 6.417, 24.279], [1.85, 6.548, 20.04], [2.162, 3.832, 23.179], [7.972, 3.215, 16.044], [9.161, 9.084, 23.179], [5.61, 0.96, 21.132], [5.665, 5.272, 24.703], [7.142, 2.049, 20.654], [0.492, 8.052, 20.317], [7.41, 7.672, 22.695], [0.414, 6.419, 24.279], [0.409, 7.671, 22.695], [9.162, 7.713, 24.652], [5.695, 8.413, 20.972], [4.21, 1.41, 17.314], [5.664, 0.022, 24.702], [5.587, 4.588, 19.116], [5.504, 0.981, 13.572], [6.561, 0.979, 18.732], [0.86, 1.657, 18.576], [2.159, 7.712, 24.654], [2.157, 1.101, 20.721], [2.161, 9.083, 23.18], [7.414, 6.418, 24.278], [3.907, 7.671, 22.696], [5.986, 7.206, 16.002], [0.412, 1.169, 24.277], [0.412, 10.196, 22.889], [0.546, 2.365, 20.54], [4.215, 5.674, 20.178], [2.24, 3.628, 20.886], [3.894, 0.536, 19.094], [0.408, 2.42, 22.693], [0.276, 10.207, 20.186], [7.344, 3.452, 19.187], [2.468, 4.95, 19.165], [7.459, 7.89, 20.122], [9.162, 0.022, 24.702], [3.905, 2.42, 22.693], [8.872, 4.84, 19.405], [0.414, 4.948, 22.89], [2.163, 0.021, 24.703], [8.902, 1.021, 20.295], [5.659, 2.464, 24.648], [5.578, 3.55, 20.984], [3.846, 7.614, 20.594], [2.165, 5.27, 24.704], [3.912, 1.17, 24.277], [9.159, 2.464, 24.648], [3.912, 4.947, 22.889], [5.66, 7.713, 24.651], [9.162, 3.834, 23.177], [8.079, 1.652, 14.526], [7.413, 1.17, 24.275], [3.911, 10.196, 22.889], [0.442, 4.047, 19.178], [3.372, 7.765, 16.369], [5.661, 9.084, 23.178], [3.99, 1.972, 20.643], [7.407, 2.423, 22.692], [9.421, 6.762, 19.894], [0.35, 3.223, 17.276], [9.163, 5.272, 24.702], [6.567, 8.324, 18.358], [7.413, 4.949, 22.887], [5.455, 3.679, 13.363], [7.048, 5.952, 19.672], [8.791, 9.496, 18.966], [3.875, 2.233, 14.984], [5.052, 8.484, 17.272], [1.442, 5.213, 17.145], [1.897, 3.331, 14.315], [5.112, 10.176, 16.451], [2.377, 2.787, 16.617], [9.38, 10.168, 20.183], [7.069, 9.233, 14.082], [1.949, 10.441, 18.892], [6.322, 4.445, 17.084], [1.221, 8.743, 18.537], [2.297, 8.861, 21.054], [6.783, 0.461, 14.919], [9.116, 1.881, 17.295], [3.961, 8.426, 18.761], [7.448, 4.748, 14.801], [5.92, 5.435, 15.583], [8.077, 0.418, 17.927], [2.535, 0.275, 17.132], [2.678, 2.831, 15.303], [6.288, 1.944, 16.266], [2.776, 6.09, 16.046], [3.917, 5.508, 17.718], [4.159, 3.039, 18.781]]}, "structure_after_r2SCAN": {"cell_angstrom": [10.5, 10.5, 30.0], "elements": "Si O O Si Si O O O O Si O O O Si O Si O Si O O O O Si O Si Si Si Si O O Si O O O Si Si Si Si O O O O Si O O O Si O O O O O O O O Si O O O O O O O O O Si O Si O Si O Si O O O Hf O O Hf O Hf Hf Hf O O Hf Hf O Hf O O O Hf O Hf O O O O O Hf Hf O O Hf O Hf O O O O O O Hf Hf O O Hf O O O O O Hf O Hf O O O Hf O Hf O O O Hf Hf O O Hf O O O O O O O Nb O O O O B O Nb O O O Nb O O O Nb Nb O B O Nb O O", "tags": "01111010111010101101110001110011001101001000010100111111110111100010000121221121212121122221121111212221221111211112212212112222221221121211212111111111111111111111111111", "positions_angstrom": [[6.169, 8.598, 8.677], [0.271, 10.561, 11.852], [9.969, 3.14, 10.024], [9.547, 10.008, 10.97], [8.452, 6.045, 11.926], [3.147, 6.063, 6.918], [1.592, 4.636, 10.855], [7.966, 6.501, 6.175], [5.462, 8.088, 10.077], [8.481, 8.721, 13.355], [0.814, 1.105, 14.176], [3.481, 0.656, 8.338], [8.115, 10.088, 16.369], [1.668, 5.991, 7.608], [8.52, 7.095, 13.18], [1.436, 3.488, 6.309], [1.966, 9.343, 13.414], [4.764, 2.305, 13.518], [7.749, 8.847, 8.869], [0.154, 3.158, 12.594], [5.063, 1.248, 10.336], [4.004, 8.11, 12.363], [9.06, 3.06, 6.655], [9.16, 4.525, 7.299], [2.323, 1.757, 8.526], [0.124, 4.037, 11.224], [5.99, 4.59, 12.063], [2.138, 6.144, 10.608], [2.502, 4.258, 5.296], [5.231, 5.897, 5.518], [8.755, 7.81, 9.575], [1.655, 7.176, 11.781], [0.892, 1.212, 9.047], [1.892, 6.64, 9.088], [4.776, 7.204, 11.254], [0.661, 2.724, 14.052], [6.396, 6.218, 6.662], [0.606, 10.196, 13.398], [6.425, 4.864, 7.599], [9.197, 1.808, 7.688], [7.967, 6.956, 10.686], [5.918, 7.503, 7.518], [6.14, 3.351, 7.022], [2.119, 2.193, 6.973], [5.834, 2.175, 8.092], [3.022, 2.757, 9.65], [3.899, 4.96, 5.946], [7.601, 4.662, 12.038], [10.445, 3.09, 5.714], [4.702, 3.563, 6.273], [2.423, 6.962, 14.333], [3.706, 2.248, 12.284], [3.742, 6.141, 10.624], [9.887, 5.437, 11.544], [5.703, 6.191, 12.123], [4.21, 2.572, 10.761], [5.234, 3.844, 10.821], [8.99, 0.682, 10.023], [7.493, 2.953, 6.14], [4.624, 5.454, 15.059], [8.352, 9.491, 11.92], [9.997, 8.699, 10.114], [10.368, 3.265, 15.366], [9.209, 6.753, 8.506], [0.376, 6.528, 6.688], [5.028, 0.92, 8.756], [9.896, 9.272, 13.985], [9.854, 1.72, 9.171], [5.696, 10.062, 8.256], [9.309, 6.097, 7.058], [1.32, 4.409, 7.669], [2.512, 7.885, 12.987], [8.172, 10.26, 23.03], [10.135, 3.794, 21.174], [2.918, 2.525, 24.795], [6.422, 3.896, 23.32], [9.73, 9.099, 21.257], [9.679, 4.357, 17.552], [4.674, 6.48, 24.423], [2.624, 6.581, 20.176], [2.921, 3.895, 23.322], [8.304, 3.255, 16.155], [9.921, 9.146, 23.322], [6.263, 0.962, 21.236], [6.424, 5.334, 24.846], [7.862, 1.973, 20.824], [1.271, 8.057, 20.489], [8.17, 7.734, 22.838], [1.174, 6.481, 24.423], [1.169, 7.733, 22.838], [9.921, 7.776, 24.796], [6.45, 8.43, 21.108], [4.642, 1.599, 17.342], [6.423, 0.084, 24.845], [6.383, 4.591, 19.355], [5.688, 1.008, 13.642], [7.307, 1.141, 18.878], [1.295, 1.636, 18.804], [2.918, 7.774, 24.798], [2.846, 1.189, 20.83], [2.921, 9.145, 23.324], [8.173, 6.481, 24.422], [4.666, 7.733, 22.839], [6.767, 7.274, 16.457], [1.172, 1.232, 24.42], [1.171, 10.259, 23.032], [1.301, 2.559, 20.692], [4.952, 5.751, 20.178], [2.953, 3.738, 21.011], [4.537, 0.65, 19.11], [1.168, 2.483, 22.836], [1.04, 10.155, 20.386], [8.157, 3.536, 19.558], [3.204, 5.041, 19.106], [8.221, 7.988, 20.246], [9.921, 0.084, 24.846], [4.665, 2.483, 22.837], [9.644, 4.927, 19.538], [1.173, 5.01, 23.033], [2.922, 0.083, 24.846], [9.635, 1.017, 20.562], [6.419, 2.526, 24.791], [6.262, 3.543, 21.134], [4.597, 7.642, 20.743], [2.924, 5.333, 24.847], [4.672, 1.232, 24.421], [9.919, 2.526, 24.792], [4.672, 5.009, 23.032], [6.419, 7.776, 24.794], [9.922, 3.897, 23.32], [8.31, 1.724, 14.59], [8.172, 1.232, 24.419], [4.671, 10.259, 23.032], [1.2, 4.108, 19.13], [4.178, 7.993, 16.382], [6.421, 9.147, 23.322], [4.672, 2.038, 20.756], [8.167, 2.485, 22.835], [10.167, 6.829, 20.052], [0.686, 3.011, 17.406], [9.923, 5.334, 24.846], [7.368, 8.85, 18.575], [8.172, 5.012, 23.03], [5.594, 3.675, 13.341], [7.784, 6.093, 19.651], [9.662, 9.558, 19.07], [4.102, 2.346, 15.043], [5.831, 8.698, 17.426], [2.246, 5.741, 17.338], [2.141, 3.403, 14.314], [5.516, 10.338, 16.533], [2.657, 3.067, 16.672], [10.147, 10.204, 20.349], [7.216, 9.27, 14.173], [2.572, 10.526, 19.045], [6.984, 4.318, 17.415], [2.054, 8.784, 18.688], [3.08, 8.907, 21.201], [7.009, 0.54, 14.978], [9.558, 1.738, 17.312], [4.773, 8.414, 18.879], [7.548, 4.73, 15.072], [6.195, 5.547, 16.121], [8.598, 0.224, 18.001], [2.965, 0.505, 17.242], [2.925, 2.987, 15.339], [6.537, 2.048, 16.311], [3.286, 6.484, 15.985], [4.788, 5.551, 17.598], [4.708, 3.2, 18.897]]}, "run_times": ["melt and quench of 2 cells with the learned potential PET-MAD, 64 runs (170 atoms): 2,084 to 5,626 s each on 4 vCPUs (AMD EPYC, Intel Xeon).", "r²SCAN relaxation, 126 runs (170 atoms): 123 to 1,141 s each on 16 vCPUs (AMD EPYC, Intel Xeon).", "HSE06 single point, 4 runs (170 atoms): 560 to 1,243 s each on 16 vCPUs (Intel Xeon)."]}